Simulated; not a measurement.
{"stack_from_the_bottom_up": "Ru(0001) | Sc-terminated ScSi(010)", "subject": "The electrical resistance and the adhesion of a clean, sharp join of two conductors, as at the floor of a via in a chip's wiring.", "series": ["Sharp joins with Ru(0001) (what changes is the other conductor, and with it the match of the lattices)", "Sharp joins with Sc-terminated ScSi(010) (what changes is the other conductor, and with it the match of the lattices)"], "method": {"structure": "Plane-wave PAW r²SCAN in our DFT code, at 0 K, with a smooth cutoff centred on 450 eV and no spin–orbit coupling. The slab has 85 atoms and 58 Å², with vacuum beyond it and a dipole correction. Its crystals share one plane lattice, at which each bulk was relaxed along the normal. Each lead's outer planes keep that bulk's spacing, and the upper ones move as one block. The rest was relaxed with 12 k-points in the plane and 0.2 eV of Gaussian smearing, without spin.", "search": "The learned potentials PET-MAD-XS and PET-MAD proposed forms, in 855 relaxations and short anneals. Those varied each crystal's translation and twin, and the number of each lead's atoms at its face (by whole formula units), which come from or go to its bulk. The first, independent searches ended 0.00 and 0.01 J/m² over PET-MAD's lowest, and others went on from their forms, so a lower one may well exist. r²SCAN relaxed 4 forms, and the lowest that kept both leads' crystals whole is given, whose start PET-MAD had put 0.03 J/m² over its own. The faces, their terminations and orientation, and the repeat were chosen, and not searched. The interfaces were kept sharp, so mixing and reaction weren't tried.", "resistance": "Landauer transmission at zero bias between two semi-infinite perfect crystals, from plane-wave PAW DFT in our DFT code, in r²SCAN, PBEsol and LAK (the meta-GGA of Lebeda, Aschebrock and Kümmel), all on one structure. The junction's potential comes from a slab of 178 atoms, with about 15 Å or more of each crystal, k-points that span 38 Å or more, a Gaussian smearing of 0.1 eV and no search for lower electronic states. Each crystal's potential comes from a bulk run of its own. The plane waves fade out smoothly around 450 eV in r²SCAN, 360 eV in PBEsol and 570 eV in LAK. The conductance per area, G, is averaged over the electrons' energies at 300 K, with the atoms at rest, and is summed over 100 inequivalent k-points in r²SCAN, on a fixed mesh of 14×14. With G₁ and G₂ the perfect crystals' ballistic conductances, the specific resistance is 1/G − (1/G₁ + 1/G₂)/2, a formula that takes the arriving electrons' directions to be randomised. 1 fΩ m² is 10⁻¹⁵ Ω m².", "adhesion": "The work of adhesion parts two materials. A bare lead is left with a perfect, pure face, for which any atoms come from or go to its bulk. Each half keeps the stack's plane lattice, and was shaken and relaxed by r²SCAN, with no search for reconstructions. The energies are single points with 28 k-points and 0.15 eV of smearing, extrapolated to none, each with a search for lower electronic states, which tries other magnetic orders in r²SCAN only. PBEsol and RPBE use r²SCAN's structures, scaled evenly to their own mean volume of the two leads."}, "checks_and_errors": {"resistance": "This method missed its lab check. On sharp joins of 27 pairs of elemental metals, the main method differed from the resistances measured in cold, mostly sputtered multilayers by a factor of 1.8 on average, with 16 too high, and several off by over threefold. A magnet counted by a quarter of the sum of its two spins' resistances. Without the 4 pairs that mix most in those samples the mean factor was 1.6. Where two pairs' measurements differ by over 75%, it ordered them rightly 83% of the time. Through a layer of h-BN it was many orders of magnitude under the one measurement, whose transferred sheet may not have been in clean contact. We found no usable measurement for a conducting liner, a residue or a compound's join. As a second code, SIESTA with TBtrans repeated 88 of our smaller junctions in PBEsol, on the same structures and by the same formula. Of those, 53 had a liner or residue, and 81 were drawn at random. It gave no result on 2 more. It hadn't finished 2 more. Our DFT code's whole resistance differed from SIESTA's by a median 1.9%, and by at most 17%.", "adhesion": "Works of adhesion missed our lab check, on 12 similar pairs, nearly all with Cu. Clean cells at 0 K differed from the measurements, most of which were made hot, by 99% of their size on average (10 too high).", "our_tests_of_these_stacks": "In 12 stacks, longer leads with refined k-points moved the resistance by under 4%, but by 9% through graphene. In eight, denser k-points moved the work by under 1%. Relaxing 4 Å more of each lead moved the work by up to 3%, and the resistance by up to 4% in six joins and by 5, 9 and 21% through three crystalline films. In 12 joins drawn at random, a search of twice the effort from another seed found a form over 0.01 J/m² lower once, by 0.02 J/m². Another orientation can change both values far more. ", "limits": "A real join is often rough, mixed or contaminated. A small repeat has no widely spaced misfit dislocations, and fixes the crystals' orientation and strain."}, "layers_in_r²SCAN": {"lower Ru": {"crystal": "hcp", "surface_cells": 9, "principal_strains_in_the_plane_percent": [2.1, -0.8], "strain_along_the_normal_percent": -0.3}, "upper ScSi": {"crystal": "CrB type", "axes_of_its_indices_A": [4.0, 9.9, 3.7], "surface_cells": 4, "principal_strains_in_the_plane_percent": [0.8, -2.1], "strain_along_the_normal_percent": 0.1, "least_angle_between_its_closest_rows_and_those_of_the_crystal_below_deg": 0}, "atoms_added_to_the_lower_and_the_upper_lead's_perfect_face": [0, 0]}, "resistance": {"by_method": {"r²SCAN": {"specific_resistance_fOhm_m2": 3.79, "conductance_per_fOhm_m2": 0.1763, "perfect_crystal's_ballistic_conductance_per_fOhm_m2": {"lower Ru": 1.69, "upper ScSi": 0.315}, "percent_of_channels_reflected": {"lower Ru": 89.6, "upper ScSi": 44.0}, "percent_that_must_reflect_for_want_of_a_channel_at_the_same_wavevector_of_this_cell": {"lower Ru": 81.0, "upper ScSi": 0.0}, "change_in_the_resistance_on_every_other_k_point_percent": 2.2}, "PBEsol": {"specific_resistance_fOhm_m2": 3.6, "conductance_per_fOhm_m2": 0.1831, "perfect_crystal's_ballistic_conductance_per_fOhm_m2": {"lower Ru": 1.68, "upper ScSi": 0.319}, "percent_of_channels_reflected": {"lower Ru": 89.1, "upper ScSi": 42.7}, "percent_that_must_reflect_for_want_of_a_channel_at_the_same_wavevector_of_this_cell": {"lower Ru": 81.0, "upper ScSi": 0.0}, "change_in_the_resistance_on_every_other_k_point_percent": 1.1}, "LAK": {"specific_resistance_fOhm_m2": 3.82, "conductance_per_fOhm_m2": 0.1761, "perfect_crystal's_ballistic_conductance_per_fOhm_m2": {"lower Ru": 1.7, "upper ScSi": 0.319}, "percent_of_channels_reflected": {"lower Ru": 89.7, "upper ScSi": 44.8}, "percent_that_must_reflect_for_want_of_a_channel_at_the_same_wavevector_of_this_cell": {"lower Ru": 81.0, "upper ScSi": 0.0}, "change_in_the_resistance_on_every_other_k_point_percent": 0.2}}, "range_across_methods_as_percent_of_their_mean": 5.8, "what_it_adds_to_a_via_of_10_by_10_nm_in_r²SCAN_ohm": 37.9, "specific_resistance_if_the_join_scattered_every_electron_at_random_from_r²SCAN's_leads_fOhm_m2": 1.88}, "adhesion": {"lower Ru | upper ScSi": {"work_of_adhesion_J_m2": {"r²SCAN": 3.08, "PBEsol": 3.31, "RPBE": 2.54}, "work_functions_of_the_parted_faces_in_r²SCAN_eV": {"lower half": 4.94, "upper half": 2.55}}}, "other_low_forms": [{"r²SCAN_energy_over_the_given_form_J_m2": 0.017, "atoms_added_to_the_lower_and_the_upper_lead's_perfect_face": [-1, 0], "r²SCAN_specific_resistance_fOhm_m2": 3.84}], "with_copper_for_comparison": {"Cu(111) | Ru(0001)": {"specific_resistance_fOhm_m2": {"r²SCAN": 1.05, "PBEsol": 1.06, "LAK": 1.04}, "work_of_adhesion_J_m2": {"r²SCAN": 3.33, "PBEsol": 3.56, "RPBE": 2.57}}, "Cu(111) | Sc-terminated ScSi(010)": {"specific_resistance_fOhm_m2": {"r²SCAN": 2.97, "PBEsol": 2.88, "LAK": 2.9}, "work_of_adhesion_J_m2": {"r²SCAN": 1.97, "PBEsol": 2.17, "RPBE": 1.49}}}, "bonds_and_charges_in_r²SCAN": {"lower Ru | upper ScSi": {"spacing_of_the_two_first_layers_A": 2.14, "their_ranges_of_heights_A": [0.54, 0.11], "pairs_of_the_two_materials": {"Ru-Si": {"shortest_A": 2.44, "within_3.07_A": {"per_nm2": 13.9, "mean_A": 2.58}}, "Ru-Sc": {"shortest_A": 2.45, "within_3.48_A": {"per_nm2": 27.7, "mean_A": 2.91}}}, "atoms_at_the_interface": {"lower Ru": {"Ru": {"atoms": 9, "mean_bader_charge_e": -0.27}}, "upper ScSi": {"Sc": {"atoms": 4, "mean_bader_charge_e": 1.46}, "Si": {"atoms": 2, "mean_bader_charge_e": -0.64}}}}, "the leads' deeper relaxed planes": {"lower Ru": {"Ru": {"atoms": 18, "mean_bader_charge_e": 0.01}}, "upper ScSi": {"Si": {"atoms": 8, "mean_bader_charge_e": -1.5}, "Sc": {"atoms": 8, "mean_bader_charge_e": 1.46}}}, "net_bader_charge_e_per_nm2": {"lower Ru": -4.0, "upper ScSi": 4.0}}, "structure": {"about": "The relaxed slab. Its first 18 atoms and its next 16 are perfect crystal, which the lower and the upper lead continue.", "cell_A": [[8.228, 0.0, 0.0], [-3.9379, 7.0181, 0.0], [0.0, 0.0, 35.0]], "atoms_A": [["Ru", -0.004, -0.003, 8.624], ["Ru", -1.317, 2.337, 8.624], ["Ru", -2.63, 4.676, 8.624], ["Ru", 2.738, -0.003, 8.624], ["Ru", 1.426, 2.337, 8.624], ["Ru", 0.113, 4.676, 8.624], ["Ru", 5.481, -0.003, 8.624], ["Ru", 4.168, 2.337, 8.624], ["Ru", 2.856, 4.676, 8.624], ["Ru", -2.582, 6.241, 6.5], ["Ru", 0.044, 1.562, 6.5], ["Ru", -1.269, 3.901, 6.5], ["Ru", 0.161, 6.241, 6.5], ["Ru", 2.786, 1.562, 6.5], ["Ru", 1.474, 3.901, 6.5], ["Ru", 2.904, 6.241, 6.5], ["Ru", 5.529, 1.562, 6.5], ["Ru", 4.216, 3.901, 6.5], ["Si", -0.54, 5.079, 24.178], ["Si", 1.429, 1.57, 24.178], ["Si", 2.59, 6.833, 24.178], ["Si", 4.558, 3.324, 24.178], ["Sc", 3.978, 0.692, 24.75], ["Sc", 2.009, 4.201, 24.75], ["Sc", -1.12, 2.447, 24.75], ["Sc", -3.089, 5.956, 24.75], ["Sc", -0.54, 5.079, 26.95], ["Sc", 1.429, 1.57, 26.95], ["Sc", 2.59, 6.833, 26.95], ["Sc", 4.558, 3.324, 26.95], ["Si", 3.978, 0.692, 27.523], ["Si", 2.009, 4.201, 27.523], ["Si", -1.12, 2.447, 27.523], ["Si", -3.089, 5.956, 27.523], ["Ru", -2.67, 6.189, 15.308], ["Ru", -0.013, 1.523, 14.973], ["Ru", -1.33, 3.875, 14.972], ["Ru", 0.22, 6.309, 14.992], ["Ru", 2.879, 1.579, 14.993], ["Ru", 1.554, 3.947, 15.266], ["Ru", 2.913, 6.202, 14.772], ["Ru", 5.553, 1.574, 15.11], ["Ru", 4.189, 3.929, 14.772], ["Ru", 0.032, 0.01, 12.843], ["Ru", -1.312, 2.339, 12.869], ["Ru", -2.599, 4.699, 12.841], ["Ru", -1.208, 7.011, 12.928], ["Ru", 1.424, 2.342, 12.945], ["Ru", 0.117, 4.67, 12.944], ["Ru", 5.469, 0.01, 12.827], ["Ru", 4.174, 2.319, 12.826], ["Ru", 2.819, 4.654, 12.773], ["Ru", -2.565, 6.249, 10.752], ["Ru", 0.052, 1.572, 10.741], ["Ru", -1.254, 3.902, 10.742], ["Ru", 0.146, 6.232, 10.755], ["Ru", 2.771, 1.552, 10.754], ["Ru", 1.448, 3.886, 10.757], ["Ru", 2.903, 6.247, 10.73], ["Ru", 5.537, 1.565, 10.747], ["Ru", 4.222, 3.897, 10.729], ["Sc", 1.424, 1.576, 17.198], ["Sc", -0.537, 5.072, 17.199], ["Sc", 4.511, 3.399, 17.145], ["Sc", 2.628, 6.754, 17.146], ["Si", 1.954, 4.171, 17.708], ["Si", 4.024, 0.718, 17.172], ["Si", -3.04, 5.984, 17.715], ["Si", -1.181, 2.413, 17.094], ["Si", 0.388, 3.293, 19.233], ["Si", -1.461, 6.869, 19.225], ["Si", 3.573, 5.078, 19.257], ["Si", 5.542, 1.57, 19.058], ["Sc", 1.034, 5.948, 19.833], ["Sc", 2.992, 2.459, 19.832], ["Sc", -0.139, 0.683, 19.828], ["Sc", -2.115, 4.204, 19.828], ["Sc", 0.441, 3.322, 21.994], ["Sc", -1.524, 6.834, 21.99], ["Sc", 3.577, 5.08, 21.995], ["Sc", 5.545, 1.571, 21.941], ["Si", 1.026, 5.958, 22.58], ["Si", 2.996, 2.447, 22.58], ["Si", -0.138, 0.693, 22.579], ["Si", -2.106, 4.199, 22.579]]}, "run_times": ["r²SCAN relaxation of a bulk crystal, in our DFT code (2 atoms): 7 s on 8 vCPUs (AMD EPYC).", "r²SCAN relaxation of a bulk crystal, in our DFT code (4 atoms): 27 s on 16 vCPUs (Intel Xeon).", "r²SCAN relaxation of the bulk crystals on their common plane lattice, in our DFT code (4 atoms): 37 s on 16 vCPUs (AMD EPYC).", "search for the stack's forms with the learned potentials PET-MAD-XS and PET-MAD, 4 runs (83 to 84 atoms): 371 to 755 s each on 16 vCPUs (AMD EPYC, Intel Xeon).", "r²SCAN relaxation of the stack, in our DFT code, 4 runs (83 to 85 atoms): 384 to 735 s each on 16 vCPUs (Intel Xeon).", "r²SCAN single point of a strained bulk crystal, in our DFT code (2 atoms): 70 s on 16 vCPUs (Intel Xeon).", "r²SCAN single point, in our DFT code, 4 runs (40 to 85 atoms): 464 to 928 s each on 16 vCPUs (AMD EPYC, Intel Xeon).", "r²SCAN relaxation of one of the parted halves, in our DFT code, 2 runs (40 to 45 atoms): 26 to 58 s each on 16 vCPUs (AMD EPYC).", "PBEsol relaxation of a bulk crystal, in our DFT code (2 atoms): 10 s on 8 vCPUs (AMD EPYC).", "PBEsol relaxation of a bulk crystal, in our DFT code (4 atoms): 36 s on 16 vCPUs (Intel Xeon).", "PBEsol single point, in our DFT code, 3 runs (40 to 85 atoms): 89 to 899 s each on 16 vCPUs (AMD EPYC, Intel Xeon).", "RPBE relaxation of a bulk crystal, in our DFT code (2 atoms): 7 s on 8 vCPUs (AMD EPYC).", "RPBE relaxation of a bulk crystal, in our DFT code (4 atoms): 46 s on 16 vCPUs (Intel Xeon).", "RPBE single point, in our DFT code, 3 runs (40 to 85 atoms): 297 to 643 s each on 16 vCPUs (AMD EPYC, Intel Xeon).", "r²SCAN transmission in our DFT code, 2 runs (177 to 178 atoms): 81 to 85 s each on one H100.", "PBEsol transmission in our DFT code (178 atoms): 76 s on one H100.", "LAK transmission in our DFT code (178 atoms): 103 s on one H100."]}